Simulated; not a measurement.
{"formula": "LaPd2Sb2", "space_group": "P4/nmm", "property": "relaxed structure and formation energy", "method": {"name": "r²SCAN", "program": "dft", "known_error": "On compounds other than oxides and halides in our tests, it missed measured formation enthalpies by 0.06 eV per atom and volumes by 1.6% on average."}, "notes": ["A learned potential took the relaxation's first steps, and DFT finished it. No distortion of lower symmetry was looked for, except any that an order of spins or orbitals brings, so the crystal may be unstable against one.", "The values with spin–orbit coupling rest on a further run, with no atom moved. All the others leave it out.", "The hull is built from a list of measured and predicted phases of these elements, in the same method. Most of those were relaxed by a learned potential and then loosely by DFT, which in a few left the potential's cell as it was.", "In our tests the cohesive energies of 22 transition metals missed by 0.4 eV per atom on average, and a compound carries its elements' errors in proportion.", "The states at the Fermi level are averaged over about 0.1 eV.", "A label such as Pd1 counts that element's sites, in the structure's order."], "caution": "Some of these results are doubtful; see the notes after them.", "values": {"formation_energy_eV_per_atom": -0.955, "energy_above_hull_meV_per_atom": 0, "cohesive_energy_eV_per_atom": 4.4, "band_gap_eV": 0.0, "states_at_fermi_level_per_eV_per_atom": 0.35, "unenhanced_sommerfeld_coefficient_mJ_per_K2_per_mol_of_atoms": 0.81, "density_g_per_cm3": 8.61, "volume_Å3_per_atom": 22.97, "magnetic_order": "none", "formation_energy_with_spin_orbit_eV_per_atom": -0.95, "band_gap_with_spin_orbit_eV": 0.0, "states_at_fermi_level_with_spin_orbit_per_eV_per_atom": 0.35, "dimensions_of_bonding": 3, "is_polar": false, "nearest_neighbours_Å": {"Pd–Sb": 2.61, "La–Pd": 3.45}, "neighbours": {"La": "8 Pd (4 at 3.45 and 4 at 3.60 Å) and 8 Sb (4 at 3.52 and 4 at 3.58 Å) [1 more Sb at 3.86 Å]", "Pd1": "4 Sb at 2.69 Å, 4 Pd at 3.31 Å and 4 La at 3.45 Å", "Pd2": "5 Sb (1 at 2.61 and 4 at 2.68 Å) and 4 La at 3.60 Å", "Sb1": "4 Pd at 2.68 Å, 4 Sb at 3.31 Å and 4 La at 3.58 Å", "Sb2": "5 Pd (1 at 2.61 and 4 at 2.69 Å) and 4 La at 3.52 Å [1 more La at 3.86 Å]"}, "lowest_mixture_of_other_formulas": [{"formula": "La3Pd6Sb5", "space_group": "Pmmn", "share_of_atoms": 0.56, "formation_energy_eV_per_atom": -0.994, "structure_is_by_analogy": true}, {"formula": "La2Pd3Sb4", "space_group": "Pnma", "share_of_atoms": 0.36, "formation_energy_eV_per_atom": -0.968, "structure_is_by_analogy": true}, {"formula": "PdSb", "space_group": "P6_3/mmc", "share_of_atoms": 0.08, "formation_energy_eV_per_atom": -0.429, "structure_is_from": "the Materials Project"}], "energy_above_that_mixture_meV_per_atom": -16}, "measured": ["The measured Debye temperature is 210 K (quoted by Imai et al., arXiv:1409.7147, 2014).", "The measured superconducting critical temperature is 1.4 K, by magnetisation and resistivity (Ganesanpotti et al., Journal of Alloys and Compounds, 2013).", "The measured Sommerfeld coefficient is 6.89 mJ/K² per mole of formula units, from the heat capacity (Ganesanpotti et al., Journal of Alloys and Compounds, 2013).", "Measured: Sommerfeld coefficient 1.38 mJ/(K² mol of atoms) (from the heat capacity).", "Measured: band gap 0 eV (CaBe2Ge2 type, a metal, no gap)."], "structure": {"origin_choice": 2, "cell": {"a": 4.684, "c": 10.472}, "sites": [["La", "2c", 0.25, 0.25, 0.2416], ["Pd", "2a", 0.75, 0.25, 0], ["Pd", "2c", 0.25, 0.25, 0.624], ["Sb", "2b", 0.75, 0.25, 0.5], ["Sb", "2c", 0.25, 0.25, 0.8728]], "relaxed_in": "r²SCAN", "before_relaxation": {"source": "a calculated one from the Materials Project", "space_group": "P4/nmm", "origin_choice": 2, "cell": {"a": 4.697, "c": 10.407}, "sites": [["La", "2c", 0.25, 0.25, 0.2415], ["Pd", "2a", 0.75, 0.25, 0], ["Pd", "2c", 0.25, 0.25, 0.6229], ["Sb", "2b", 0.75, 0.25, 0.5], ["Sb", "2c", 0.25, 0.25, 0.8732]]}}, "notes_on_the_results": {"notes": ["The formation energy is relative to double hcp La, fcc Pd (ferromagnetic in r²SCAN, unlike the real metal; the moments lower it by about 10 meV per atom) and rhombohedral Sb.", "Learned potentials relaxed some other structures of this formula and put them higher, and DFT didn't calculate them, so one may still be lower. The nearest is in space group I4/mmm, and is estimated to lie about 40 meV per atom higher.", "The relaxed crystal is itself among the listed phases, one from the Materials Project, and the Materials Project or the COD lists a sample in its space group.", "No lower state came from starting with parallel spins."]}, "run_times": {"relaxation_and_ground_state": ["r²SCAN single point, 5 runs (10 atoms): from 9 s (144 k-points, light settings) to 44 s (144 k-points, spin-polarised, light settings) on 4 vCPUs (AMD EPYC), summing to 1.8 min.", "r²SCAN relaxation (10 atoms, 192 k-points, 5 steps): 18 s on 16 vCPUs (AMD EPYC).", "r²SCAN single point with band energies (10 atoms, 196 k-points, bands at 121 k-points): 10 s on 16 vCPUs (AMD EPYC).", "r²SCAN single point with density of states (10 atoms, 72 k-points, 576-point k-mesh for the density of states): 12 s on 4 vCPUs (AMD EPYC).", "r²SCAN+SOC single point with density of states (10 atoms, 72 k-points, 576-point k-mesh for the density of states): 2.7 min on 16 vCPUs (AMD EPYC).", "Together these used 59 vCPU-minutes."]}}